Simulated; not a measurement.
{"material": "amorphous InLaO₃ on 4H-SiC", "family": "amorphous insulators on GaN and silicon carbide", "design": {"channel": "4H-SiC", "host": "La", "guest": "In", "share": 0.5, "nitrogen": 0}, "what": "one periodic stack of amorphous InLaO₃ and 4H-SiC(0001), with two interfaces", "formula": "In19La19C120H24O69Si120", "method": "Quenched from the melt with the learned potential PET-MAD, and partly relaxed in r²SCAN with the channel's inner planes held. The barriers use this stack's line-up, HSE06 edges for the channel, and dielectric-dependent PBE0 edges for the vibrating glass. The channel is two mirrored halves, whose backs are capped with hydrogen and face each other across a gap.", "check_against_measurements": {"summary": "Barriers for holes were compared with 18 photoemission values from three groups, mostly of simple oxides on GaN. A change of insulator within one group's values was 0.63 eV off, against 1.03 eV for predicting no change, but among the metal oxides alone it was hardly better than predicting no change. Barriers for electrons failed the same check (1.6 eV off, no better than no change), and oxynitrides, the interface's own dipole and the other properties are unchecked.", "properties": {"barrier for holes": {"bar": "missed, with an error in a change of 0.63 eV, where 0.5 was allowed and predicting no change gives 1.03", "least_change_taken_as_resolved": "0.65 eV"}}, "failed": {"barrier for electrons": "an error in a change of 1.63 eV, against a bar of 0.50 and 1.60 for predicting no change"}}, "known_limit": "Against 12 measured cases on GaN and SiC, ten of this method's conduction edges were within about 0.8 eV, as often high as low. MgO's was about 3 eV too low, and that of an oxide of Al and Ti 1.5 eV too high. So a change in the barrier for electrons between insulators was no better than predicting none.", "caveats": ["By our own rule, a cell is partly crystallised if its cations' strongest Bragg peak is over half a perfect crystal's. Glassy ones have 0.15 to 0.4 of it, and some lie between.", "The hybrid's gaps of these glasses can miss those of real films by about 2 eV either way. Silica's is 9.9 eV against a measured 8.9 (Afanas'ev and Stesmans, 2000), and MgO's barriers on GaN are 2.3 eV for holes and 0.1 for electrons, against a measured 1.2 and 2.8 (Supardan and colleagues, 2019)."], "quench_ps": 13.8, "partly_crystallised": false, "strongest_bragg_peak_of_the_cations": 0.374, "barriers_ev": {"electrons": null, "holes": null}, "r2scan_gap_at_one_k_point_ev": 0.019, "largest_force_left_ev_angstrom": 0.282, "structure_from_learned_potential": {"lattice_angstrom": [[9.228, 5.328, 0.0], [-9.228, 5.328, 0.0], [0.0, 0.0, 45.941]], "sites_fractional": [["Si", 0.003, 0.5049, 0.5961], ["Si", 0.1643, 0.8412, 0.5966], ["Si", 0.9967, 0.0042, 0.5961], ["Si", 0.1656, 0.3324, 0.5955], ["Si", 0.3351, 0.6688, 0.5954], ["Si", 0.3314, 0.1693, 0.5976], ["Si", 0.502, 0.5012, 0.5968], ["Si", 0.6654, 0.8338, 0.5984], ["Si", 0.4983, 0.0038, 0.5993], ["Si", 0.6706, 0.3383, 0.5976], ["Si", 0.8339, 0.6728, 0.5971], ["Si", 0.8296, 0.1676, 0.5966], ["C", 0.1683, 0.6721, 0.583], ["C", 0.334, 0.0038, 0.5834], ["C", 0.1661, 0.1679, 0.5822], ["C", 0.3342, 0.5004, 0.5827], ["C", 0.5013, 0.8378, 0.5839], ["C", 0.5015, 0.3353, 0.5835], ["C", 0.6663, 0.669, 0.5834], ["C", 0.8284, 0.0007, 0.5829], ["C", 0.6642, 0.1687, 0.5835], ["C", 0.8359, 0.5056, 0.5833], ["C", 0.9974, 0.8367, 0.5824], ["C", 0.9989, 0.3351, 0.583], ["Si", 0.1669, 0.6679, 0.5419], ["Si", 0.3339, 0.0008, 0.5423], ["Si", 0.1667, 0.1666, 0.5417], ["Si", 0.3337, 0.4998, 0.5417], ["Si", 0.5008, 0.835, 0.5424], ["Si", 0.5002, 0.3334, 0.5423], ["Si", 0.6667, 0.6673, 0.5421], ["Si", 0.8319, 0.9997, 0.542], ["Si", 0.6655, 0.1666, 0.5423], ["Si", 0.8336, 0.501, 0.5421], ["Si", 0.9994, 0.8337, 0.5418], ["Si", 0.9995, 0.3333, 0.5418], ["C", 0.1667, 0.5, 0.5281], ["C", 0.3333, 0.8333, 0.5281], ["C", 0.1667, 1.0, 0.5281], ["C", 0.3333, 0.3333, 0.5281], ["C", 0.5, 0.6667, 0.5281], ["C", 0.5, 0.1667, 0.5281], ["C", 0.6667, 0.5, 0.5281], ["C", 0.8333, 0.8333, 0.5281], ["C", 0.6667, 1.0, 0.5281], ["C", 0.8333, 0.3333, 0.5281], ["C", 0.0, 0.6667, 0.5281], ["C", 0.0, 0.1667, 0.5281], ["Si", 0.1667, 0.5, 0.4869], ["Si", 0.3333, 0.8333, 0.4869], ["Si", 0.1667, 1.0, 0.4869], ["Si", 0.3333, 0.3333, 0.4869], ["Si", 0.5, 0.6667, 0.4869], ["Si", 0.5, 0.1667, 0.4869], ["Si", 0.6667, 0.5, 0.4869], ["Si", 0.8333, 0.8333, 0.4869], ["Si", 0.6667, 1.0, 0.4869], ["Si", 0.8333, 0.3333, 0.4869], ["Si", 0.0, 0.6667, 0.4869], ["Si", 0.0, 0.1667, 0.4869], ["C", 0.1667, 0.6667, 0.4732], ["C", 0.3333, 0.0, 0.4732], ["C", 0.1667, 0.1667, 0.4732], ["C", 0.3333, 0.5, 0.4732], ["C", 0.5, 0.8333, 0.4732], ["C", 0.5, 0.3333, 0.4732], ["C", 0.6667, 0.6667, 0.4732], ["C", 0.8333, 0.0, 0.4732], ["C", 0.6667, 0.1667, 0.4732], ["C", 0.8333, 0.5, 0.4732], ["C", 0.0, 0.8333, 0.4732], ["C", 0.0, 0.3333, 0.4732], ["Si", 0.1667, 0.6667, 0.4321], ["Si", 0.3333, 0.0, 0.4321], ["Si", 0.1667, 0.1667, 0.4321], ["Si", 0.3333, 0.5, 0.4321], ["Si", 0.5, 0.8333, 0.4321], ["Si", 0.5, 0.3333, 0.4321], ["Si", 0.6667, 0.6667, 0.4321], ["Si", 0.8333, 0.0, 0.4321], ["Si", 0.6667, 0.1667, 0.4321], ["Si", 0.8333, 0.5, 0.4321], ["Si", 0.0, 0.8333, 0.4321], ["Si", 0.0, 0.3333, 0.4321], ["C", 1.0, 0.5, 0.4185], ["C", 0.1667, 0.8333, 0.4185], ["C", 0.0, 0.0, 0.4185], ["C", 0.1667, 0.3333, 0.4185], ["C", 0.3333, 0.6667, 0.4185], ["C", 0.3333, 0.1667, 0.4185], ["C", 0.5, 0.5, 0.4185], ["C", 0.6667, 0.8333, 0.4185], ["C", 0.5, 1.0, 0.4185], ["C", 0.6667, 0.3333, 0.4185], ["C", 0.8333, 0.6667, 0.4185], ["C", 0.8333, 0.1667, 0.4185], ["Si", 1.0, 0.5, 0.3773], ["Si", 0.1667, 0.8333, 0.3773], ["Si", 0.0, 0.0, 0.3773], ["Si", 0.1667, 0.3333, 0.3773], ["Si", 0.3333, 0.6667, 0.3773], ["Si", 0.3333, 0.1667, 0.3773], ["Si", 0.5, 0.5, 0.3773], ["Si", 0.6667, 0.8333, 0.3773], ["Si", 0.5, 1.0, 0.3773], ["Si", 0.6667, 0.3333, 0.3773], ["Si", 0.8333, 0.6667, 0.3773], ["Si", 0.8333, 0.1667, 0.3773], ["C", 0.1667, 0.6667, 0.3636], ["C", 0.3333, 0.0, 0.3636], ["C", 0.1667, 0.1667, 0.3636], ["C", 0.3333, 0.5, 0.3636], ["C", 0.5, 0.8333, 0.3636], ["C", 0.5, 0.3333, 0.3636], ["C", 0.6667, 0.6667, 0.3636], ["C", 0.8333, 0.0, 0.3636], ["C", 0.6667, 0.1667, 0.3636], ["C", 0.8333, 0.5, 0.3636], ["C", 0.0, 0.8333, 0.3636], ["C", 0.0, 0.3333, 0.3636], ["H", 0.1667, 0.6667, 0.3403], ["H", 0.3333, 0.0, 0.3403], ["H", 0.1667, 0.1667, 0.3403], ["H", 0.3333, 0.5, 0.3403], ["H", 0.5, 0.8333, 0.3403], ["H", 0.5, 0.3333, 0.3403], ["H", 0.6667, 0.6667, 0.3403], ["H", 0.8333, 0.0, 0.3403], ["H", 0.6667, 0.1667, 0.3403], ["H", 0.8333, 0.5, 0.3403], ["H", 0.0, 0.8333, 0.3403], ["H", 0.0, 0.3333, 0.3403], ["Si", 0.0036, 0.502, 0.9999], ["Si", 0.1703, 0.8341, 0.9999], ["Si", 0.9995, 0.994, 0.9992], ["Si", 0.1631, 0.3281, 0.0002], ["Si", 0.3353, 0.6713, 0.0013], ["Si", 0.3304, 0.1658, 0.0007], ["Si", 0.4919, 0.4965, 0.9992], ["Si", 0.6644, 0.8317, 0.9984], ["Si", 0.5009, 0.0022, 0.9998], ["Si", 0.6665, 0.3348, 0.9993], ["Si", 0.8358, 0.6673, 0.9985], ["Si", 0.8329, 0.1641, 0.9994], ["C", 0.1669, 0.667, 0.0146], ["C", 0.3349, 0.0008, 0.0142], ["C", 0.1628, 0.1631, 0.0143], ["C", 0.3289, 0.4986, 0.0142], ["C", 0.5029, 0.8365, 0.0142], ["C", 0.4997, 0.3338, 0.0137], ["C", 0.6654, 0.6647, 0.0123], ["C", 0.8328, 0.9976, 0.0129], ["C", 0.6684, 0.1685, 0.0136], ["C", 0.8345, 0.5006, 0.0131], ["C", 0.0006, 0.8307, 0.0139], ["C", 0.9981, 0.3317, 0.0137], ["Si", 0.1664, 0.6666, 0.0549], ["Si", 0.3337, 0.0, 0.0547], ["Si", 0.1656, 0.1658, 0.0548], ["Si", 0.3325, 0.4995, 0.0547], ["Si", 0.501, 0.8343, 0.0547], ["Si", 0.5003, 0.3336, 0.0544], ["Si", 0.6665, 0.6664, 0.0538], ["Si", 0.8331, 0.9995, 0.0541], ["Si", 0.6671, 0.1671, 0.0544], ["Si", 0.8335, 0.5003, 0.0542], ["Si", 0.0, 0.8328, 0.0545], ["Si", 0.9995, 0.333, 0.0545], ["C", 0.1667, 0.5, 0.0684], ["C", 0.3333, 0.8333, 0.0684], ["C", 0.1667, 1.0, 0.0684], ["C", 0.3333, 0.3333, 0.0684], ["C", 0.5, 0.6667, 0.0684], ["C", 0.5, 0.1667, 0.0684], ["C", 0.6667, 0.5, 0.0684], ["C", 0.8333, 0.8333, 0.0684], ["C", 0.6667, 1.0, 0.0684], ["C", 0.8333, 0.3333, 0.0684], ["C", 0.0, 0.6667, 0.0684], ["C", 0.0, 0.1667, 0.0684], ["Si", 0.1667, 0.5, 0.1096], ["Si", 0.3333, 0.8333, 0.1096], ["Si", 0.1667, 1.0, 0.1096], ["Si", 0.3333, 0.3333, 0.1096], ["Si", 0.5, 0.6667, 0.1096], ["Si", 0.5, 0.1667, 0.1096], ["Si", 0.6667, 0.5, 0.1096], ["Si", 0.8333, 0.8333, 0.1096], ["Si", 0.6667, 1.0, 0.1096], ["Si", 0.8333, 0.3333, 0.1096], ["Si", 0.0, 0.6667, 0.1096], ["Si", 0.0, 0.1667, 0.1096], ["C", 0.1667, 0.6667, 0.1233], ["C", 0.3333, 0.0, 0.1233], ["C", 0.1667, 0.1667, 0.1233], ["C", 0.3333, 0.5, 0.1233], ["C", 0.5, 0.8333, 0.1233], ["C", 0.5, 0.3333, 0.1233], ["C", 0.6667, 0.6667, 0.1233], ["C", 0.8333, 0.0, 0.1233], ["C", 0.6667, 0.1667, 0.1233], ["C", 0.8333, 0.5, 0.1233], ["C", 0.0, 0.8333, 0.1233], ["C", 0.0, 0.3333, 0.1233], ["Si", 0.1667, 0.6667, 0.1644], ["Si", 0.3333, 0.0, 0.1644], ["Si", 0.1667, 0.1667, 0.1644], ["Si", 0.3333, 0.5, 0.1644], ["Si", 0.5, 0.8333, 0.1644], ["Si", 0.5, 0.3333, 0.1644], ["Si", 0.6667, 0.6667, 0.1644], ["Si", 0.8333, 0.0, 0.1644], ["Si", 0.6667, 0.1667, 0.1644], ["Si", 0.8333, 0.5, 0.1644], ["Si", 0.0, 0.8333, 0.1644], ["Si", 0.0, 0.3333, 0.1644], ["C", 1.0, 0.5, 0.178], ["C", 0.1667, 0.8333, 0.178], ["C", 0.0, 0.0, 0.178], ["C", 0.1667, 0.3333, 0.178], ["C", 0.3333, 0.6667, 0.178], ["C", 0.3333, 0.1667, 0.178], ["C", 0.5, 0.5, 0.178], ["C", 0.6667, 0.8333, 0.178], ["C", 0.5, 1.0, 0.178], ["C", 0.6667, 0.3333, 0.178], ["C", 0.8333, 0.6667, 0.178], ["C", 0.8333, 0.1667, 0.178], ["Si", 1.0, 0.5, 0.2192], ["Si", 0.1667, 0.8333, 0.2192], ["Si", 0.0, 0.0, 0.2192], ["Si", 0.1667, 0.3333, 0.2192], ["Si", 0.3333, 0.6667, 0.2192], ["Si", 0.3333, 0.1667, 0.2192], ["Si", 0.5, 0.5, 0.2192], ["Si", 0.6667, 0.8333, 0.2192], ["Si", 0.5, 1.0, 0.2192], ["Si", 0.6667, 0.3333, 0.2192], ["Si", 0.8333, 0.6667, 0.2192], ["Si", 0.8333, 0.1667, 0.2192], ["C", 0.1667, 0.6667, 0.233], ["C", 0.3333, 0.0, 0.233], ["C", 0.1667, 0.1667, 0.233], ["C", 0.3333, 0.5, 0.233], ["C", 0.5, 0.8333, 0.233], ["C", 0.5, 0.3333, 0.233], ["C", 0.6667, 0.6667, 0.233], ["C", 0.8333, 0.0, 0.233], ["C", 0.6667, 0.1667, 0.233], ["C", 0.8333, 0.5, 0.233], ["C", 0.0, 0.8333, 0.233], ["C", 0.0, 0.3333, 0.233], ["H", 0.1667, 0.6667, 0.2562], ["H", 0.3333, 0.0, 0.2562], ["H", 0.1667, 0.1667, 0.2562], ["H", 0.3333, 0.5, 0.2562], ["H", 0.5, 0.8333, 0.2562], ["H", 0.5, 0.3333, 0.2562], ["H", 0.6667, 0.6667, 0.2562], ["H", 0.8333, 0.0, 0.2562], ["H", 0.6667, 0.1667, 0.2562], ["H", 0.8333, 0.5, 0.2562], ["H", 0.0, 0.8333, 0.2562], ["H", 0.0, 0.3333, 0.2562], ["O", 0.0364, 0.357, 0.8039], ["O", 0.4654, 0.9401, 0.9018], ["O", 0.5354, 0.3826, 0.905], ["La", 0.0449, 0.345, 0.7244], ["O", 0.4938, 0.5691, 0.7673], ["O", 0.8313, 0.6785, 0.6334], ["O", 0.2942, 0.9029, 0.749], ["O", 0.1831, 0.8373, 0.9652], ["O", 0.2044, 0.5986, 0.742], ["O", 0.6299, 0.6506, 0.8272], ["La", 0.8571, 0.4259, 0.7987], ["In", 0.3318, 0.4952, 0.6559], ["O", 0.0143, 0.8553, 0.8498], ["O", 0.6366, 0.1513, 0.7085], ["La", 0.5442, 0.7889, 0.7998], ["O", 0.6199, 0.3881, 0.8047], ["In", 0.7223, 0.3878, 0.7199], ["In", 0.9925, 0.3221, 0.6577], ["O", 0.3295, 0.174, 0.6327], ["O", 0.8527, 0.1268, 0.8457], ["O", 0.9513, 0.1558, 0.6885], ["O", 0.456, 0.8557, 0.6905], ["In", 0.9091, 0.128, 0.8024], ["O", 0.1569, 0.0141, 0.9104], ["La", 0.6925, 0.0004, 0.6719], ["La", 0.0889, 0.9312, 0.7949], ["O", 0.6017, 0.8807, 0.7493], ["O", 0.4417, 0.6237, 0.9016], ["O", 0.1612, 0.2502, 0.8809], ["La", 0.2449, 0.5167, 0.935], ["O", 0.1517, 0.316, 0.9649], ["O", 0.2985, 0.9345, 0.8197], ["In", 0.4722, 0.1469, 0.8048], ["O", 0.6461, 0.1102, 0.7954], ["O", 0.6693, 0.3386, 0.9636], ["La", 0.2489, 0.7625, 0.6641], ["O", 0.3182, 0.6068, 0.8136], ["O", 0.1026, 0.1361, 0.8171], ["In", 0.2022, 0.7113, 0.8189], ["O", 0.7934, 0.5782, 0.7504], ["In", 0.6356, 0.9759, 0.9349], ["O", 0.6803, 0.4921, 0.6845], ["La", 0.046, 0.963, 0.6724], ["O", 0.6586, 0.8289, 0.9629], ["La", 0.4496, 0.1624, 0.9297], ["La", 0.0571, 0.3663, 0.8609], ["In", 0.2957, 0.0986, 0.7359], ["O", 0.8882, 0.1091, 0.7571], ["O", 0.0251, 0.7244, 0.6865], ["La", 0.046, 0.7013, 0.7359], ["O", 0.8591, 0.466, 0.8539], ["O", 0.7808, 0.9632, 0.9047], ["In", 0.0374, 0.8122, 0.935], ["O", 0.8422, 0.6716, 0.9628], ["O", 0.8243, 0.1686, 0.6322], ["La", 0.6374, 0.6144, 0.9298], ["O", 0.8935, 0.4078, 0.6912], ["O", 0.1553, 0.8509, 0.6316], ["O", 0.4975, 0.0071, 0.6352], ["O", 0.3382, 0.6633, 0.6308], ["In", 0.4519, 0.4654, 0.7263], ["In", 0.9758, 0.6704, 0.8788], ["In", 0.8299, 0.8997, 0.7399], ["O", 0.0456, 0.9316, 0.742], ["La", 0.0226, 0.1332, 0.9266], ["O", 0.6884, 0.1911, 0.9133], ["O", 0.0106, 0.5078, 0.6322], ["O", 0.275, 0.055, 0.6921], ["O", 0.3411, 0.6856, 0.9666], ["In", 0.6863, 0.11, 0.7495], ["O", 0.7878, 0.8452, 0.6954], ["In", 0.6873, 0.5997, 0.7861], ["O", 0.9876, 0.0114, 0.6306], ["In", 0.8462, 0.3436, 0.9397], ["O", 0.8386, 0.3408, 0.7517], ["O", 0.566, 0.8713, 0.8479], ["In", 0.8669, 0.5362, 0.6598], ["O", 0.3232, 0.1686, 0.9662], ["La", 0.268, 0.3738, 0.7899], ["O", 0.0086, 0.3634, 0.9101], ["O", 0.6635, 0.8255, 0.6345], ["In", 0.3967, 0.755, 0.8772], ["In", 0.6674, 0.6666, 0.6646], ["O", 0.6848, 0.3494, 0.633], ["O", 0.4948, 0.2981, 0.7258], ["La", 0.4935, 0.206, 0.667], ["La", 0.641, 0.1074, 0.8666], ["O", 0.3154, 0.16, 0.7807], ["O", 0.1639, 0.3318, 0.6313], ["O", 0.9973, 0.9784, 0.964], ["O", 0.4694, 0.4914, 0.9644], ["O", 0.172, 0.4853, 0.6819], ["O", 0.4773, 0.1869, 0.8511], ["O", 0.4764, 0.5888, 0.691], ["O", 0.2411, 0.3161, 0.7414], ["O", 0.8092, 0.8436, 0.7862], ["La", 0.7923, 0.8611, 0.8599], ["La", 0.6129, 0.4517, 0.8586], ["O", 0.0275, 0.6733, 0.7935], ["O", 0.1785, 0.6527, 0.8639], ["O", 0.505, 0.5041, 0.633], ["O", 0.8326, 0.1593, 0.9633], ["La", 0.2166, 0.0808, 0.8634], ["In", 0.392, 0.7861, 0.7315], ["O", 0.0134, 0.5031, 0.9643], ["O", 0.7636, 0.6636, 0.8845], ["O", 0.5084, 0.0144, 0.9646]]}, "structure_after_r2scan": {"lattice_angstrom": [[9.228, 5.328, 0.0], [-9.228, 5.328, 0.0], [0.0, 0.0, 45.941]], "sites_fractional": [["Si", 0.0028, 0.5022, 0.5963], ["Si", 0.1638, 0.838, 0.5967], ["Si", 0.9968, 0.003, 0.5961], ["Si", 0.1676, 0.3337, 0.596], ["Si", 0.3331, 0.6696, 0.5962], ["Si", 0.3303, 0.1676, 0.5971], ["Si", 0.5012, 0.5006, 0.5972], ["Si", 0.6656, 0.8312, 0.598], ["Si", 0.4992, 0.0034, 0.5991], ["Si", 0.6716, 0.3379, 0.5971], ["Si", 0.8341, 0.67, 0.5973], ["Si", 0.8321, 0.1681, 0.5967], ["C", 0.1664, 0.6698, 0.5828], ["C", 0.3329, 0.0013, 0.5832], ["C", 0.1651, 0.1672, 0.5822], ["C", 0.3346, 0.5015, 0.5831], ["C", 0.5005, 0.8363, 0.5839], ["C", 0.5005, 0.334, 0.5835], ["C", 0.6661, 0.6661, 0.5833], ["C", 0.8282, 0.9993, 0.5827], ["C", 0.665, 0.1675, 0.5834], ["C", 0.8362, 0.5039, 0.5831], ["C", 0.9969, 0.8349, 0.5826], ["C", 0.0001, 0.3338, 0.5828], ["Si", 0.1669, 0.6677, 0.5419], ["Si", 0.3341, 0.0006, 0.5423], ["Si", 0.1668, 0.1669, 0.5417], ["Si", 0.3341, 0.5005, 0.542], ["Si", 0.5009, 0.8349, 0.5425], ["Si", 0.5004, 0.3337, 0.5423], ["Si", 0.667, 0.6669, 0.5422], ["Si", 0.8322, 0.9998, 0.542], ["Si", 0.6661, 0.1666, 0.5423], ["Si", 0.8343, 0.5013, 0.542], ["Si", 0.9996, 0.8337, 0.5419], ["Si", 0.0001, 0.3335, 0.5419], ["C", 0.1667, 0.5, 0.5281], ["C", 0.3333, 0.8333, 0.5281], ["C", 0.1667, 1.0, 0.5281], ["C", 0.3333, 0.3333, 0.5281], ["C", 0.5, 0.6667, 0.5281], ["C", 0.5, 0.1667, 0.5281], ["C", 0.6667, 0.5, 0.5281], ["C", 0.8333, 0.8333, 0.5281], ["C", 0.6667, 1.0, 0.5281], ["C", 0.8333, 0.3333, 0.5281], ["C", 0.0, 0.6667, 0.5281], ["C", 0.0, 0.1667, 0.5281], ["Si", 0.1667, 0.5, 0.4869], ["Si", 0.3333, 0.8333, 0.4869], ["Si", 0.1667, 1.0, 0.4869], ["Si", 0.3333, 0.3333, 0.4869], ["Si", 0.5, 0.6667, 0.4869], ["Si", 0.5, 0.1667, 0.4869], ["Si", 0.6667, 0.5, 0.4869], ["Si", 0.8333, 0.8333, 0.4869], ["Si", 0.6667, 1.0, 0.4869], ["Si", 0.8333, 0.3333, 0.4869], ["Si", 0.0, 0.6667, 0.4869], ["Si", 0.0, 0.1667, 0.4869], ["C", 0.1667, 0.6667, 0.4732], ["C", 0.3333, 0.0, 0.4732], ["C", 0.1667, 0.1667, 0.4732], ["C", 0.3333, 0.5, 0.4732], ["C", 0.5, 0.8333, 0.4732], ["C", 0.5, 0.3333, 0.4732], ["C", 0.6667, 0.6667, 0.4732], ["C", 0.8333, 0.0, 0.4732], ["C", 0.6667, 0.1667, 0.4732], ["C", 0.8333, 0.5, 0.4732], ["C", 0.0, 0.8333, 0.4732], ["C", 0.0, 0.3333, 0.4732], ["Si", 0.1667, 0.6667, 0.4321], ["Si", 0.3333, 0.0, 0.4321], ["Si", 0.1667, 0.1667, 0.4321], ["Si", 0.3333, 0.5, 0.4321], ["Si", 0.5, 0.8333, 0.4321], ["Si", 0.5, 0.3333, 0.4321], ["Si", 0.6667, 0.6667, 0.4321], ["Si", 0.8333, 0.0, 0.4321], ["Si", 0.6667, 0.1667, 0.4321], ["Si", 0.8333, 0.5, 0.4321], ["Si", 0.0, 0.8333, 0.4321], ["Si", 0.0, 0.3333, 0.4321], ["C", 1.0, 0.5, 0.4185], ["C", 0.1667, 0.8333, 0.4185], ["C", 0.0, 0.0, 0.4185], ["C", 0.1667, 0.3333, 0.4185], ["C", 0.3333, 0.6667, 0.4185], ["C", 0.3333, 0.1667, 0.4185], ["C", 0.5, 0.5, 0.4185], ["C", 0.6667, 0.8333, 0.4185], ["C", 0.5, 1.0, 0.4185], ["C", 0.6667, 0.3333, 0.4185], ["C", 0.8333, 0.6667, 0.4185], ["C", 0.8333, 0.1667, 0.4185], ["Si", 1.0, 0.5, 0.3773], ["Si", 0.1667, 0.8333, 0.3773], ["Si", 0.0, 0.0, 0.3773], ["Si", 0.1667, 0.3333, 0.3773], ["Si", 0.3333, 0.6667, 0.3773], ["Si", 0.3333, 0.1667, 0.3773], ["Si", 0.5, 0.5, 0.3773], ["Si", 0.6667, 0.8333, 0.3773], ["Si", 0.5, 1.0, 0.3773], ["Si", 0.6667, 0.3333, 0.3773], ["Si", 0.8333, 0.6667, 0.3773], ["Si", 0.8333, 0.1667, 0.3773], ["C", 0.1667, 0.6667, 0.3636], ["C", 0.3333, 0.0, 0.3636], ["C", 0.1667, 0.1667, 0.3636], ["C", 0.3333, 0.5, 0.3636], ["C", 0.5, 0.8333, 0.3636], ["C", 0.5, 0.3333, 0.3636], ["C", 0.6667, 0.6667, 0.3636], ["C", 0.8333, 0.0, 0.3636], ["C", 0.6667, 0.1667, 0.3636], ["C", 0.8333, 0.5, 0.3636], ["C", 0.0, 0.8333, 0.3636], ["C", 0.0, 0.3333, 0.3636], ["H", 0.1667, 0.6667, 0.3403], ["H", 0.3333, 0.0, 0.3403], ["H", 0.1667, 0.1667, 0.3403], ["H", 0.3333, 0.5, 0.3403], ["H", 0.5, 0.8333, 0.3403], ["H", 0.5, 0.3333, 0.3403], ["H", 0.6667, 0.6667, 0.3403], ["H", 0.8333, 0.0, 0.3403], ["H", 0.6667, 0.1667, 0.3403], ["H", 0.8333, 0.5, 0.3403], ["H", 0.0, 0.8333, 0.3403], ["H", 0.0, 0.3333, 0.3403], ["Si", 0.0032, 0.5004, 0.9991], ["Si", 0.1724, 0.836, 0.9995], ["Si", 0.0004, 0.9942, 0.9995], ["Si", 0.1638, 0.3269, 0.9998], ["Si", 0.3355, 0.6713, 0.0007], ["Si", 0.3329, 0.167, 0.9994], ["Si", 0.4924, 0.4976, 0.9994], ["Si", 0.6666, 0.8295, 0.9981], ["Si", 0.5038, 0.0002, 0.9997], ["Si", 0.6678, 0.3349, 0.998], ["Si", 0.8374, 0.6667, 0.998], ["Si", 0.8342, 0.1615, 0.9992], ["C", 0.1656, 0.6658, 0.0141], ["C", 0.3365, 0.0007, 0.0137], ["C", 0.1645, 0.162, 0.0141], ["C", 0.3277, 0.4976, 0.0141], ["C", 0.503, 0.8337, 0.0141], ["C", 0.5, 0.3331, 0.0131], ["C", 0.6658, 0.6625, 0.0123], ["C", 0.832, 0.995, 0.0133], ["C", 0.6689, 0.1676, 0.013], ["C", 0.834, 0.4986, 0.0127], ["C", 0.0008, 0.829, 0.0138], ["C", 0.9978, 0.3301, 0.0133], ["Si", 0.1665, 0.6668, 0.0547], ["Si", 0.3344, 0.0007, 0.0545], ["Si", 0.1667, 0.1662, 0.0546], ["Si", 0.3325, 0.4998, 0.0547], ["Si", 0.5015, 0.8341, 0.0546], ["Si", 0.5008, 0.3338, 0.0541], ["Si", 0.6672, 0.6665, 0.0538], ["Si", 0.8333, 0.9994, 0.0542], ["Si", 0.6676, 0.1676, 0.0541], ["Si", 0.8338, 0.5003, 0.054], ["Si", 0.0005, 0.8327, 0.0544], ["Si", 0.9999, 0.3332, 0.0544], ["C", 0.1667, 0.5, 0.0684], ["C", 0.3333, 0.8333, 0.0684], ["C", 0.1667, 1.0, 0.0684], ["C", 0.3333, 0.3333, 0.0684], ["C", 0.5, 0.6667, 0.0684], ["C", 0.5, 0.1667, 0.0684], ["C", 0.6667, 0.5, 0.0684], ["C", 0.8333, 0.8333, 0.0684], ["C", 0.6667, 1.0, 0.0684], ["C", 0.8333, 0.3333, 0.0684], ["C", 0.0, 0.6667, 0.0684], ["C", 0.0, 0.1667, 0.0684], ["Si", 0.1667, 0.5, 0.1096], ["Si", 0.3333, 0.8333, 0.1096], ["Si", 0.1667, 1.0, 0.1096], ["Si", 0.3333, 0.3333, 0.1096], ["Si", 0.5, 0.6667, 0.1096], ["Si", 0.5, 0.1667, 0.1096], ["Si", 0.6667, 0.5, 0.1096], ["Si", 0.8333, 0.8333, 0.1096], ["Si", 0.6667, 1.0, 0.1096], ["Si", 0.8333, 0.3333, 0.1096], ["Si", 0.0, 0.6667, 0.1096], ["Si", 0.0, 0.1667, 0.1096], ["C", 0.1667, 0.6667, 0.1233], ["C", 0.3333, 0.0, 0.1233], ["C", 0.1667, 0.1667, 0.1233], ["C", 0.3333, 0.5, 0.1233], ["C", 0.5, 0.8333, 0.1233], ["C", 0.5, 0.3333, 0.1233], ["C", 0.6667, 0.6667, 0.1233], ["C", 0.8333, 0.0, 0.1233], ["C", 0.6667, 0.1667, 0.1233], ["C", 0.8333, 0.5, 0.1233], ["C", 0.0, 0.8333, 0.1233], ["C", 0.0, 0.3333, 0.1233], ["Si", 0.1667, 0.6667, 0.1644], ["Si", 0.3333, 0.0, 0.1644], ["Si", 0.1667, 0.1667, 0.1644], ["Si", 0.3333, 0.5, 0.1644], ["Si", 0.5, 0.8333, 0.1644], ["Si", 0.5, 0.3333, 0.1644], ["Si", 0.6667, 0.6667, 0.1644], ["Si", 0.8333, 0.0, 0.1644], ["Si", 0.6667, 0.1667, 0.1644], ["Si", 0.8333, 0.5, 0.1644], ["Si", 0.0, 0.8333, 0.1644], ["Si", 0.0, 0.3333, 0.1644], ["C", 1.0, 0.5, 0.178], ["C", 0.1667, 0.8333, 0.178], ["C", 0.0, 0.0, 0.178], ["C", 0.1667, 0.3333, 0.178], ["C", 0.3333, 0.6667, 0.178], ["C", 0.3333, 0.1667, 0.178], ["C", 0.5, 0.5, 0.178], ["C", 0.6667, 0.8333, 0.178], ["C", 0.5, 1.0, 0.178], ["C", 0.6667, 0.3333, 0.178], ["C", 0.8333, 0.6667, 0.178], ["C", 0.8333, 0.1667, 0.178], ["Si", 1.0, 0.5, 0.2192], ["Si", 0.1667, 0.8333, 0.2192], ["Si", 0.0, 0.0, 0.2192], ["Si", 0.1667, 0.3333, 0.2192], ["Si", 0.3333, 0.6667, 0.2192], ["Si", 0.3333, 0.1667, 0.2192], ["Si", 0.5, 0.5, 0.2192], ["Si", 0.6667, 0.8333, 0.2192], ["Si", 0.5, 1.0, 0.2192], ["Si", 0.6667, 0.3333, 0.2192], ["Si", 0.8333, 0.6667, 0.2192], ["Si", 0.8333, 0.1667, 0.2192], ["C", 0.1667, 0.6667, 0.233], ["C", 0.3333, 0.0, 0.233], ["C", 0.1667, 0.1667, 0.233], ["C", 0.3333, 0.5, 0.233], ["C", 0.5, 0.8333, 0.233], ["C", 0.5, 0.3333, 0.233], ["C", 0.6667, 0.6667, 0.233], ["C", 0.8333, 0.0, 0.233], ["C", 0.6667, 0.1667, 0.233], ["C", 0.8333, 0.5, 0.233], ["C", 0.0, 0.8333, 0.233], ["C", 0.0, 0.3333, 0.233], ["H", 0.1667, 0.6667, 0.2562], ["H", 0.3333, 0.0, 0.2562], ["H", 0.1667, 0.1667, 0.2562], ["H", 0.3333, 0.5, 0.2562], ["H", 0.5, 0.8333, 0.2562], ["H", 0.5, 0.3333, 0.2562], ["H", 0.6667, 0.6667, 0.2562], ["H", 0.8333, 0.0, 0.2562], ["H", 0.6667, 0.1667, 0.2562], ["H", 0.8333, 0.5, 0.2562], ["H", 0.0, 0.8333, 0.2562], ["H", 0.0, 0.3333, 0.2562], ["O", 0.0493, 0.2937, 0.787], ["O", 0.4753, 0.9047, 0.9019], ["O", 0.5211, 0.3289, 0.9021], ["La", 0.052, 0.3067, 0.7282], ["O", 0.5001, 0.5126, 0.7688], ["O", 0.8307, 0.6704, 0.6337], ["O", 0.2972, 0.84, 0.7327], ["O", 0.1888, 0.8466, 0.9647], ["O", 0.2241, 0.5514, 0.7469], ["O", 0.6416, 0.5974, 0.8263], ["La", 0.8657, 0.3503, 0.8011], ["In", 0.3359, 0.5111, 0.6571], ["O", 0.0312, 0.8168, 0.8493], ["O", 0.6512, 0.1153, 0.7081], ["La", 0.5449, 0.7329, 0.7991], ["O", 0.6358, 0.3358, 0.8035], ["In", 0.7229, 0.3386, 0.7175], ["In", 0.0043, 0.3219, 0.6588], ["O", 0.3243, 0.17, 0.6321], ["O", 0.8733, 0.1607, 0.8369], ["O", 0.9721, 0.1481, 0.6868], ["O", 0.4819, 0.8088, 0.6856], ["In", 0.9188, 0.075, 0.7989], ["O", 0.1512, 0.9742, 0.9098], ["La", 0.7128, 0.9931, 0.6703], ["La", 0.0905, 0.8786, 0.7959], ["O", 0.599, 0.8098, 0.7484], ["O", 0.4427, 0.5832, 0.9013], ["O", 0.1674, 0.217, 0.8806], ["La", 0.2525, 0.5117, 0.9353], ["O", 0.1521, 0.312, 0.9645], ["O", 0.3117, 0.8696, 0.8105], ["In", 0.4791, 0.0909, 0.8037], ["O", 0.6526, 0.0653, 0.7902], ["O", 0.6713, 0.3399, 0.962], ["La", 0.2794, 0.8047, 0.6675], ["O", 0.3147, 0.5388, 0.8175], ["O", 0.1166, 0.095, 0.8188], ["In", 0.2038, 0.6508, 0.8161], ["O", 0.8074, 0.6305, 0.7497], ["In", 0.6477, 0.9617, 0.9348], ["O", 0.685, 0.4754, 0.6859], ["La", 0.0485, 0.9551, 0.6715], ["O", 0.6627, 0.8196, 0.9627], ["La", 0.4303, 0.1091, 0.9298], ["La", 0.083, 0.3492, 0.8615], ["In", 0.2956, 0.0448, 0.7339], ["O", 0.8792, 0.0516, 0.7512], ["O", 0.0328, 0.7138, 0.6872], ["La", 0.0519, 0.6473, 0.7351], ["O", 0.8749, 0.4385, 0.8534], ["O", 0.7954, 0.9664, 0.8993], ["In", 0.0352, 0.7676, 0.9339], ["O", 0.8426, 0.6656, 0.9621], ["O", 0.8309, 0.171, 0.6321], ["La", 0.6269, 0.5454, 0.9294], ["O", 0.8985, 0.3923, 0.69], ["O", 0.153, 0.8425, 0.6317], ["O", 0.4977, 0.0102, 0.6351], ["O", 0.329, 0.6687, 0.6315], ["In", 0.4577, 0.4205, 0.7269], ["In", 0.993, 0.6376, 0.8782], ["In", 0.8323, 0.8372, 0.739], ["O", 0.0608, 0.896, 0.7445], ["La", 0.0337, 0.117, 0.9267], ["O", 0.6868, 0.1715, 0.9137], ["O", 0.0082, 0.498, 0.632], ["O", 0.2837, 0.0332, 0.6886], ["O", 0.3376, 0.6852, 0.966], ["In", 0.6747, 0.0363, 0.7465], ["O", 0.799, 0.8289, 0.6929], ["In", 0.6932, 0.5378, 0.7866], ["O", 0.9833, 0.0063, 0.6306], ["In", 0.8493, 0.3287, 0.9389], ["O", 0.8607, 0.3587, 0.7506], ["O", 0.5832, 0.8355, 0.8466], ["In", 0.8794, 0.5376, 0.6608], ["O", 0.3302, 0.1709, 0.9646], ["La", 0.2769, 0.3168, 0.7893], ["O", 0.016, 0.3457, 0.9092], ["O", 0.662, 0.816, 0.6336], ["In", 0.415, 0.7242, 0.8763], ["In", 0.6662, 0.6513, 0.6653], ["O", 0.685, 0.3493, 0.6322], ["O", 0.5014, 0.2549, 0.7242], ["La", 0.4953, 0.2147, 0.6643], ["La", 0.6681, 0.076, 0.8682], ["O", 0.3236, 0.1023, 0.7788], ["O", 0.1728, 0.3384, 0.6317], ["O", 0.9952, 0.9763, 0.9648], ["O", 0.4647, 0.4926, 0.9647], ["O", 0.1804, 0.4856, 0.6858], ["O", 0.4835, 0.1355, 0.8488], ["O", 0.4759, 0.5605, 0.6952], ["O", 0.2465, 0.2631, 0.7393], ["O", 0.8232, 0.8518, 0.7993], ["La", 0.8025, 0.8163, 0.8579], ["La", 0.6297, 0.4058, 0.8578], ["O", 0.0218, 0.6145, 0.7934], ["O", 0.1949, 0.6284, 0.8631], ["O", 0.5019, 0.5021, 0.6339], ["O", 0.8346, 0.151, 0.9632], ["La", 0.225, 0.0525, 0.8635], ["In", 0.4004, 0.7037, 0.7241], ["O", 0.0103, 0.4999, 0.9633], ["O", 0.7695, 0.6258, 0.8848], ["O", 0.5145, 0.0047, 0.9644]]}, "definitions": "The barrier for holes is the channel's valence edge less the insulator's, and that for electrons is the insulator's conduction edge less the channel's. By our own rule, the glass's valence edge passes over one filled level for every 20 anions, which in oxides usually puts it 0.2 to 0.7 eV under the highest, and with nitrogen can put it further. Its conduction edge passes over up to as many empty levels that are spread over fewer than ten atoms.", "notes_on_the_results": {"why_null": "Most of this design's stacks have no gap, so charge can cross their interfaces and pin the line-up. The mean barriers are left null, as are those of each stack with no gap."}, "run_times": ["r²SCAN and HSE06 on the channel's crystal (8 atoms): 8 s on 16 vCPUs (Intel Xeon).", "melt, quench and vibrations of the glass with PET-MAD, 6 runs (100 atoms): 862 to 1,964 s each on 4 vCPUs (AMD EPYC, Intel Xeon).", "r²SCAN relaxation of the glass in the DFT code, 6 runs (100 atoms): 172 to 938 s each on 16 vCPUs (AMD EPYC, Intel Xeon).", "levels of the glass in the DFT code, once with HSE06 and twice with dielectric-dependent PBE0, 6 runs (100 atoms): 306 to 519 s each on 16 vCPUs (AMD EPYC, Intel Xeon).", "melt and quench of the insulator on the channel with PET-MAD, 10 runs (275 atoms): 646 to 1,618 s each on 16 vCPUs (AMD EPYC, Intel Xeon).", "r²SCAN relaxation of the stack in the DFT code, 10 runs (371 atoms): 220 to 592 s each on 16 vCPUs (AMD EPYC, Intel Xeon)."]}